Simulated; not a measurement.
{"series": "Ions by the loss of Cl from MO2Cl, in the gas", "what_changes": "the central atom, M", "about": "These values are gathered from the members' own records, and the series may have further members that aren't given here. A pair of members is compared in the methods that have both. The methods disagree on it if two put it in opposite orders, each by more than any stated margin, and it's otherwise too close to tell if one is within that margin. Signs are counted likewise. A percentage is null where the mean size is within the margin. Agreement between methods doesn't show that they're right.", "quantities": [{"quantity": "the threshold at 0 K of dissociative attachment, with the electron on what is lost, in eV", "methods_and_checks": ["A threshold is the least energy that an electron has to bring for the parts at rest, with no barrier or resonance calculated, and a negative one means that the step gives out energy. Single points in PySCF, in a triple-zeta basis with diffuse functions (quadruple zeta for CCSD(T)), on ωB97X-D3(BJ) structures, with a shared spin–orbit shift and, unless the value is vertical, zero-point energy. A member may never have been made. Each ion has the lowest form that any start reached. Other isomers weren't searched for, and may lie lower. Thresholds of attachment aren't checked against measurements."], "members": [{"member": "e⁻ + VO2Cl → VO2 + Cl⁻", "note": "ωB97M-V is 0.49 eV from CCSD(T) for this value, so the main value is unsure.", "ωB97M-V": 0.53, "PBE0-D3(BJ)": 0.65, "r²SCAN-D4": 0.91, "B2GP-PLYP-D3(BJ)": 1.31, "CCSD(T)": 1.01}, {"member": "e⁻ + NbO2Cl → NbO2 + Cl⁻", "ωB97M-V": 1.21, "PBE0-D3(BJ)": 1.14, "r²SCAN-D4": 1.15, "B2GP-PLYP-D3(BJ)": 1.18, "CCSD(T)": 1.15}, {"member": "e⁻ + TaO2Cl → TaO2 + Cl⁻", "ωB97M-V": 1.07, "PBE0-D3(BJ)": 0.99, "r²SCAN-D4": 1.01, "B2GP-PLYP-D3(BJ)": 1.05, "CCSD(T)": 1.02}, {"member": "e⁻ + CrO2Cl → CrO2 + Cl⁻", "note": "The double hybrid lies 1.32 eV outside the other functionals' range for this value. Either side may be wrong, as where one determinant describes a species badly. In the reference determinant of CCSD(T), CrO2Cl is a mixture of spins (⟨S²⟩ is 1.23, against 0.75 for a pure doublet), which makes CCSD(T) and B2GP-PLYP-D3(BJ) less sure. Its own record has more doubts.", "ωB97M-V": -0.12, "PBE0-D3(BJ)": 0.01, "r²SCAN-D4": 0.51, "B2GP-PLYP-D3(BJ)": -1.43, "CCSD(T)": 0.17}, {"member": "e⁻ + MoO2Cl → MoO2 + Cl⁻", "ωB97M-V": 0.95, "PBE0-D3(BJ)": 1.0, "r²SCAN-D4": 1.06, "B2GP-PLYP-D3(BJ)": 1.12, "CCSD(T)": 1.08}, {"member": "e⁻ + WO2Cl → WO2 + Cl⁻", "note": "In ωB97M-V, WO2 is a mixture of spins (⟨S²⟩ is 0.44, against 0.00 for a pure singlet), and no energy is corrected for that.", "ωB97M-V": 1.26, "PBE0-D3(BJ)": 1.37, "r²SCAN-D4": 1.4, "B2GP-PLYP-D3(BJ)": 1.38, "CCSD(T)": 1.23}, {"member": "e⁻ + MnO2Cl → MnO2 + Cl⁻", "note": "The methods disagree on the spin of MnO2Cl: the singlet is lower in B2GP-PLYP-D3(BJ), by up to 0.93 eV. The relaxed MnO2Cl is taken as the triplet in every method. ωB97M-V is 0.38 eV from CCSD(T) for this value, so the main value is unsure. Its own record has more doubts.", "ωB97M-V": -0.47, "PBE0-D3(BJ)": -0.36, "r²SCAN-D4": -0.03, "B2GP-PLYP-D3(BJ)": 0.14, "CCSD(T)": -0.09}, {"member": "e⁻ + ReO2Cl → ReO2 + Cl⁻", "ωB97M-V": 1.2, "PBE0-D3(BJ)": 1.15, "r²SCAN-D4": 1.23, "B2GP-PLYP-D3(BJ)": 1.43, "CCSD(T)": 1.24}, {"member": "e⁻ + OsO2Cl → OsO2 + Cl⁻", "ωB97M-V": 0.5, "PBE0-D3(BJ)": 0.62, "r²SCAN-D4": 0.67, "B2GP-PLYP-D3(BJ)": 0.69, "CCSD(T)": 0.53}, {"member": "e⁻ + IrO2Cl → IrO2 + Cl⁻", "ωB97M-V": -0.26, "PBE0-D3(BJ)": -0.03, "r²SCAN-D4": 0.21, "B2GP-PLYP-D3(BJ)": 0.03, "CCSD(T)": -0.1}, {"member": "e⁻ + ClNO2 → NO2 + Cl⁻", "ωB97M-V": -2.13, "PBE0-D3(BJ)": -2.02, "r²SCAN-D4": -1.99, "B2GP-PLYP-D3(BJ)": -2.18, "CCSD(T)": -2.12}, {"member": "e⁻ + PO2Cl → PO2 + Cl⁻", "ωB97M-V": -0.09, "PBE0-D3(BJ)": -0.04, "r²SCAN-D4": -0.14, "B2GP-PLYP-D3(BJ)": -0.14, "CCSD(T)": -0.09}, {"member": "e⁻ + AsO2Cl → AsO2 + Cl⁻", "ωB97M-V": -1.0, "PBE0-D3(BJ)": -0.91, "r²SCAN-D4": -1.0, "B2GP-PLYP-D3(BJ)": -0.95, "CCSD(T)": -0.87}, {"member": "e⁻ + SbO2Cl → SbO2 + Cl⁻", "ωB97M-V": -1.16, "PBE0-D3(BJ)": -1.03, "r²SCAN-D4": -1.02, "B2GP-PLYP-D3(BJ)": -0.91, "CCSD(T)": -0.84}, {"member": "e⁻ + SO2Cl → SO2 + Cl⁻", "ωB97M-V": -3.16, "PBE0-D3(BJ)": -2.77, "r²SCAN-D4": -2.69, "B2GP-PLYP-D3(BJ)": -3.12, "CCSD(T)": -3.19}, {"member": "e⁻ + SeO2Cl → SeO2 + Cl⁻", "ωB97M-V": -2.98, "PBE0-D3(BJ)": -2.65, "r²SCAN-D4": -2.63, "B2GP-PLYP-D3(BJ)": -3.08, "CCSD(T)": -3.07}, {"member": "e⁻ + TeO2Cl → TeO2 + Cl⁻", "ωB97M-V": -2.31, "PBE0-D3(BJ)": -2.11, "r²SCAN-D4": -2.17, "B2GP-PLYP-D3(BJ)": -2.65, "CCSD(T)": -2.57}], "agreement": {"margin": 0.05, "all methods": {"on_each_member's_sign": {"agree": 13, "disagree": 3, "too_close_to_tell": 1}, "on_each_pair's_order": {"agree": 118, "disagree": 12, "too_close_to_tell": 6}}, "PBE0-D3(BJ) against ωB97M-V": {"on_each_member's_sign": {"agree": 14, "disagree": 0, "too_close_to_tell": 3}, "on_each_pair's_order": {"agree": 129, "disagree": 0, "too_close_to_tell": 7}, "mean_difference": 0.116, "mean_absolute_difference_as_percent_of_the_mean_size": 11.6, "mean_absolute_difference_in_changes_between_members_as_percent_of_their_mean_size": 8.1}, "r²SCAN-D4 against ωB97M-V": {"on_each_member's_sign": {"agree": 14, "disagree": 2, "too_close_to_tell": 1}, "on_each_pair's_order": {"agree": 128, "disagree": 2, "too_close_to_tell": 6}, "mean_difference": 0.202, "mean_absolute_difference_as_percent_of_the_mean_size": 18.5, "mean_absolute_difference_in_changes_between_members_as_percent_of_their_mean_size": 14.3}, "B2GP-PLYP-D3(BJ) against ωB97M-V": {"on_each_member's_sign": {"agree": 15, "disagree": 1, "too_close_to_tell": 1}, "on_each_pair's_order": {"agree": 118, "disagree": 11, "too_close_to_tell": 7}, "mean_difference": 0.0488, "mean_absolute_difference_as_percent_of_the_mean_size": 22.7, "mean_absolute_difference_in_changes_between_members_as_percent_of_their_mean_size": 25.2}, "CCSD(T) against ωB97M-V": {"on_each_member's_sign": {"agree": 16, "disagree": 1}, "on_each_pair's_order": {"agree": 125, "disagree": 1, "too_close_to_tell": 10}, "mean_difference": 0.0853, "mean_absolute_difference_as_percent_of_the_mean_size": 12.2, "mean_absolute_difference_in_changes_between_members_as_percent_of_their_mean_size": 12.6}}}, {"quantity": "the threshold at 0 K of dissociative ionisation, in eV", "methods_and_checks": ["A threshold is the least energy that an electron has to bring for the parts at rest, with no barrier or resonance calculated, and a negative one means that the step gives out energy. Single points in PySCF, in a triple-zeta basis with diffuse functions (quadruple zeta for CCSD(T)), on ωB97X-D3(BJ) structures, with a shared spin–orbit shift and, unless the value is vertical, zero-point energy. A member may never have been made. Each ion has the lowest form that any start reached. Other isomers weren't searched for, and may lie lower. The check that follows covers only the members that are marked as within it. On 16 measured thresholds of dissociative ionisation (of halomethanes, three hydrides and three carbonyls), ωB97M-V is off by a mean of 0.25 eV (2.1%), which passes the limit of 3% that was set beforehand, as do its trends."], "members": [{"member": "e⁻ + VO2Cl → VO2⁺ + Cl + 2 e⁻", "ωB97M-V": 12.88, "PBE0-D3(BJ)": 12.94, "r²SCAN-D4": 13.03, "B2GP-PLYP-D3(BJ)": 12.6, "CCSD(T)": 12.82}, {"member": "e⁻ + NbO2Cl → NbO2⁺ + Cl + 2 e⁻", "ωB97M-V": 12.54, "PBE0-D3(BJ)": 12.56, "r²SCAN-D4": 12.61, "B2GP-PLYP-D3(BJ)": 12.42, "CCSD(T)": 12.46}, {"member": "e⁻ + TaO2Cl → TaO2⁺ + Cl + 2 e⁻", "ωB97M-V": 13.25, "PBE0-D3(BJ)": 13.23, "r²SCAN-D4": 13.32, "B2GP-PLYP-D3(BJ)": 13.12, "CCSD(T)": 13.09}, {"member": "e⁻ + CrO2Cl → CrO2⁺ + Cl + 2 e⁻", "note": "The double hybrid lies 2.58 eV outside the other functionals' range for this value. Either side may be wrong, as where one determinant describes a species badly. In the reference determinant of CCSD(T), CrO2Cl is a mixture of spins (⟨S²⟩ is 1.23, against 0.75 for a pure doublet), which makes CCSD(T) and B2GP-PLYP-D3(BJ) less sure.", "ωB97M-V": 13.34, "PBE0-D3(BJ)": 13.42, "r²SCAN-D4": 13.58, "B2GP-PLYP-D3(BJ)": 10.76, "CCSD(T)": 13.07}, {"member": "e⁻ + MoO2Cl → MoO2⁺ + Cl + 2 e⁻", "note": "In the reference determinant of B2GP-PLYP-D3(BJ), MoO2⁺ is a mixture of spins (⟨S²⟩ is 0.91, against 0.75 for a pure doublet), which makes B2GP-PLYP-D3(BJ) less sure.", "ωB97M-V": 13.17, "PBE0-D3(BJ)": 13.21, "r²SCAN-D4": 13.28, "B2GP-PLYP-D3(BJ)": 13.23, "CCSD(T)": 13.06}, {"member": "e⁻ + WO2Cl → WO2⁺ + Cl + 2 e⁻", "ωB97M-V": 13.68, "PBE0-D3(BJ)": 13.61, "r²SCAN-D4": 13.67, "B2GP-PLYP-D3(BJ)": 13.48, "CCSD(T)": 13.44}, {"member": "e⁻ + MnO2Cl → MnO2⁺ + Cl + 2 e⁻", "note": "The methods disagree on the spin of MnO2Cl: the singlet is lower in B2GP-PLYP-D3(BJ), by up to 0.93 eV. The relaxed MnO2Cl is taken as the triplet in every method. The methods disagree on the spin of MnO2⁺: the singlet is lower in B2GP-PLYP-D3(BJ), by up to 2.97 eV. The relaxed MnO2⁺ is taken as the triplet in every method. Its own record has more doubts.", "ωB97M-V": 13.41, "PBE0-D3(BJ)": 13.47, "r²SCAN-D4": 13.63, "CCSD(T)": 13.45}, {"member": "e⁻ + ReO2Cl → ReO2⁺ + Cl + 2 e⁻", "note": "The singlet of ReO2⁺ lies too close to its triplet to be sure of its spin.", "ωB97M-V": 14.12, "PBE0-D3(BJ)": 13.97, "r²SCAN-D4": 13.98, "B2GP-PLYP-D3(BJ)": 13.9, "CCSD(T)": 13.95}, {"member": "e⁻ + OsO2Cl → OsO2⁺ + Cl + 2 e⁻", "note": "In ωB97M-V, OsO2⁺ is a mixture of spins (⟨S²⟩ is 0.90, against 0.75 for a pure doublet), and no energy is corrected for that.", "ωB97M-V": 14.08, "PBE0-D3(BJ)": 14.09, "r²SCAN-D4": 14.09, "B2GP-PLYP-D3(BJ)": 13.97, "CCSD(T)": 13.9}, {"member": "e⁻ + IrO2Cl → IrO2⁺ + Cl + 2 e⁻", "ωB97M-V": 13.96, "PBE0-D3(BJ)": 14.05, "r²SCAN-D4": 14.17, "B2GP-PLYP-D3(BJ)": 13.75, "CCSD(T)": 13.77}, {"member": "e⁻ + ClNO2 → NO2⁺ + Cl + 2 e⁻", "ωB97M-V": 11.11, "PBE0-D3(BJ)": 11.19, "r²SCAN-D4": 11.23, "B2GP-PLYP-D3(BJ)": 10.84, "CCSD(T)": 10.94}, {"member": "e⁻ + PO2Cl → PO2⁺ + Cl + 2 e⁻", "ωB97M-V": 14.3, "PBE0-D3(BJ)": 14.4, "r²SCAN-D4": 14.31, "B2GP-PLYP-D3(BJ)": 14.1, "CCSD(T)": 14.12}, {"member": "e⁻ + AsO2Cl → AsO2⁺ + Cl + 2 e⁻", "ωB97M-V": 13.07, "PBE0-D3(BJ)": 13.32, "r²SCAN-D4": 13.43, "B2GP-PLYP-D3(BJ)": 13.3, "CCSD(T)": 13.31}, {"member": "e⁻ + SbO2Cl → SbO2⁺ + Cl + 2 e⁻", "note": "ωB97M-V is 0.44 eV from CCSD(T) for this value, so the main value is unsure. The singlet of SbO2⁺ lies too close to its triplet to be sure of its spin.", "ωB97M-V": 12.46, "PBE0-D3(BJ)": 12.47, "r²SCAN-D4": 12.59, "B2GP-PLYP-D3(BJ)": 12.85, "CCSD(T)": 12.91}, {"member": "e⁻ + SO2Cl → SO2⁺ + Cl + 2 e⁻", "ωB97M-V": 12.79, "PBE0-D3(BJ)": 12.97, "r²SCAN-D4": 12.9, "B2GP-PLYP-D3(BJ)": 12.62, "CCSD(T)": 12.64}, {"member": "e⁻ + SeO2Cl → SeO2⁺ + Cl + 2 e⁻", "ωB97M-V": 12.17, "PBE0-D3(BJ)": 12.38, "r²SCAN-D4": 12.42, "B2GP-PLYP-D3(BJ)": 12.25, "CCSD(T)": 12.18}, {"member": "e⁻ + TeO2Cl → TeO2⁺ + Cl + 2 e⁻", "note": "In the reference determinant of CCSD(T), TeO2⁺ is a mixture of spins (⟨S²⟩ is 0.92, against 0.75 for a pure doublet), which makes CCSD(T) less sure.", "ωB97M-V": 11.98, "PBE0-D3(BJ)": 12.06, "r²SCAN-D4": 12.05, "B2GP-PLYP-D3(BJ)": 11.75, "CCSD(T)": 11.87}]}, {"quantity": "the threshold at 0 K of dissociative attachment, with the electron on what remains, in eV", "methods_and_checks": ["A threshold is the least energy that an electron has to bring for the parts at rest, with no barrier or resonance calculated, and a negative one means that the step gives out energy. Single points in PySCF, in a triple-zeta basis with diffuse functions (quadruple zeta for CCSD(T)), on ωB97X-D3(BJ) structures, with a shared spin–orbit shift and, unless the value is vertical, zero-point energy. A member may never have been made. Each ion has the lowest form that any start reached. Other isomers weren't searched for, and may lie lower. Thresholds of attachment aren't checked against measurements."], "members": [{"member": "e⁻ + VO2Cl → VO2⁻ + Cl", "note": "ωB97M-V is 0.44 eV from CCSD(T) for this value, so the main value is unsure. CCSD(T) is unsure, since its triples move it by 0.82 eV for this value.", "ωB97M-V": 2.18, "PBE0-D3(BJ)": 2.18, "r²SCAN-D4": 2.49, "B2GP-PLYP-D3(BJ)": 3.06, "CCSD(T)": 2.62}, {"member": "e⁻ + NbO2Cl → NbO2⁻ + Cl", "note": "In ωB97M-V, NbO2⁻ is a mixture of spins (⟨S²⟩ is 0.41, against 0.00 for a pure singlet), and no energy is corrected for that.", "ωB97M-V": 3.03, "PBE0-D3(BJ)": 3.0, "r²SCAN-D4": 3.06, "B2GP-PLYP-D3(BJ)": 3.11, "CCSD(T)": 2.84}, {"member": "e⁻ + TaO2Cl → TaO2⁻ + Cl", "ωB97M-V": 2.35, "PBE0-D3(BJ)": 2.45, "r²SCAN-D4": 2.66, "B2GP-PLYP-D3(BJ)": 2.41, "CCSD(T)": 2.13}, {"member": "e⁻ + CrO2Cl → CrO2⁻ + Cl", "note": "CCSD(T) is unsure, since its triples move it by 0.72 eV for this value. The double hybrid lies 1.08 eV outside the other functionals' range for this value. Either side may be wrong, as where one determinant describes a species badly. Its own record has more doubts.", "ωB97M-V": 0.97, "PBE0-D3(BJ)": 1.02, "r²SCAN-D4": 1.57, "B2GP-PLYP-D3(BJ)": -0.11, "CCSD(T)": 1.25}, {"member": "e⁻ + MoO2Cl → MoO2⁻ + Cl", "ωB97M-V": 2.45, "PBE0-D3(BJ)": 2.47, "r²SCAN-D4": 2.67, "B2GP-PLYP-D3(BJ)": 2.75, "CCSD(T)": 2.53}, {"member": "e⁻ + WO2Cl → WO2⁻ + Cl", "note": "In the reference determinant of CCSD(T), WO2⁻ is a mixture of spins (⟨S²⟩ is 1.09, against 0.75 for a pure doublet), which makes CCSD(T) and B2GP-PLYP-D3(BJ) less sure.", "ωB97M-V": 2.67, "PBE0-D3(BJ)": 2.8, "r²SCAN-D4": 2.88, "B2GP-PLYP-D3(BJ)": 2.93, "CCSD(T)": 2.69}, {"member": "e⁻ + MnO2Cl → MnO2⁻ + Cl", "note": "The methods disagree on the spin of MnO2Cl: the singlet is lower in B2GP-PLYP-D3(BJ), by up to 0.93 eV. The relaxed MnO2Cl is taken as the triplet in every method. ωB97M-V is 0.60 eV from CCSD(T) for this value, so the main value is unsure. Its own record has more doubts.", "ωB97M-V": 0.58, "PBE0-D3(BJ)": 0.73, "r²SCAN-D4": 1.39, "B2GP-PLYP-D3(BJ)": 1.22, "CCSD(T)": 1.18}, {"member": "e⁻ + ReO2Cl → ReO2⁻ + Cl", "ωB97M-V": 2.17, "PBE0-D3(BJ)": 2.31, "r²SCAN-D4": 2.52, "B2GP-PLYP-D3(BJ)": 2.49, "CCSD(T)": 2.3}, {"member": "e⁻ + OsO2Cl → OsO2⁻ + Cl", "ωB97M-V": 1.11, "PBE0-D3(BJ)": 1.34, "r²SCAN-D4": 1.56, "B2GP-PLYP-D3(BJ)": 1.37, "CCSD(T)": 1.14}, {"member": "e⁻ + IrO2Cl → IrO2⁻ + Cl", "ωB97M-V": -0.18, "PBE0-D3(BJ)": 0.03, "r²SCAN-D4": 0.27, "B2GP-PLYP-D3(BJ)": 0.11, "CCSD(T)": -0.17}, {"member": "e⁻ + ClNO2 → NO2⁻ + Cl", "ωB97M-V": -0.82, "PBE0-D3(BJ)": -0.52, "r²SCAN-D4": -0.34, "B2GP-PLYP-D3(BJ)": -0.8, "CCSD(T)": -0.86}, {"member": "e⁻ + PO2Cl → PO2⁻ + Cl", "ωB97M-V": 0.07, "PBE0-D3(BJ)": 0.25, "r²SCAN-D4": 0.33, "B2GP-PLYP-D3(BJ)": 0.06, "CCSD(T)": 0.03}, {"member": "e⁻ + AsO2Cl → AsO2⁻ + Cl", "ωB97M-V": -0.97, "PBE0-D3(BJ)": -0.77, "r²SCAN-D4": -0.71, "B2GP-PLYP-D3(BJ)": -0.96, "CCSD(T)": -0.9}, {"member": "e⁻ + SbO2Cl → SbO2⁻ + Cl", "ωB97M-V": -1.04, "PBE0-D3(BJ)": -0.87, "r²SCAN-D4": -0.82, "B2GP-PLYP-D3(BJ)": -1.04, "CCSD(T)": -0.96}, {"member": "e⁻ + SO2Cl → SO2⁻ + Cl", "ωB97M-V": -0.74, "PBE0-D3(BJ)": -0.55, "r²SCAN-D4": -0.41, "B2GP-PLYP-D3(BJ)": -0.78, "CCSD(T)": -0.77}, {"member": "e⁻ + SeO2Cl → SeO2⁻ + Cl", "ωB97M-V": -1.34, "PBE0-D3(BJ)": -1.13, "r²SCAN-D4": -0.99, "B2GP-PLYP-D3(BJ)": -1.38, "CCSD(T)": -1.34}, {"member": "e⁻ + TeO2Cl → TeO2⁻ + Cl", "ωB97M-V": -1.04, "PBE0-D3(BJ)": -0.91, "r²SCAN-D4": -0.86, "B2GP-PLYP-D3(BJ)": -1.25, "CCSD(T)": -1.17}], "agreement": {"margin": 0.05, "all methods": {"on_each_member's_sign": {"agree": 14, "disagree": 2, "too_close_to_tell": 1}, "on_each_pair's_order": {"agree": 120, "disagree": 10, "too_close_to_tell": 6}}, "PBE0-D3(BJ) against ωB97M-V": {"on_each_member's_sign": {"agree": 16, "disagree": 0, "too_close_to_tell": 1}, "on_each_pair's_order": {"agree": 132, "disagree": 0, "too_close_to_tell": 4}, "mean_difference": 0.14, "mean_absolute_difference_as_percent_of_the_mean_size": 10.3, "mean_absolute_difference_in_changes_between_members_as_percent_of_their_mean_size": 5.6}, "r²SCAN-D4 against ωB97M-V": {"on_each_member's_sign": {"agree": 16, "disagree": 1}, "on_each_pair's_order": {"agree": 131, "disagree": 1, "too_close_to_tell": 4}, "mean_difference": 0.342, "mean_absolute_difference_as_percent_of_the_mean_size": 24.5, "mean_absolute_difference_in_changes_between_members_as_percent_of_their_mean_size": 10.9}, "B2GP-PLYP-D3(BJ) against ωB97M-V": {"on_each_member's_sign": {"agree": 15, "disagree": 2}, "on_each_pair's_order": {"agree": 124, "disagree": 7, "too_close_to_tell": 5}, "mean_difference": 0.102, "mean_absolute_difference_as_percent_of_the_mean_size": 19.0, "mean_absolute_difference_in_changes_between_members_as_percent_of_their_mean_size": 22.8}, "CCSD(T) against ωB97M-V": {"on_each_member's_sign": {"agree": 16, "disagree": 0, "too_close_to_tell": 1}, "on_each_pair's_order": {"agree": 128, "disagree": 4, "too_close_to_tell": 4}, "mean_difference": 0.0641, "mean_absolute_difference_as_percent_of_the_mean_size": 10.1, "mean_absolute_difference_in_changes_between_members_as_percent_of_their_mean_size": 12.4}}}]}